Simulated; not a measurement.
{"formula": "Sc5Bi4", "space_group": "I4/m", "property": "orbital make-up of the electronic states", "method": {"name": "r²SCAN+rVV10, with Löwdin's projections of the states", "program": "our DFT code", "known_error": "In our tests on 61 crystals, our DFT code and VASP agreed within 0.05 eV on a centre and 1 point on a share nine times in ten, but another choice of orbitals often changes a share by 10 to 60% of itself, and typically moves a centre by 0.1 eV, or by 0.3 for an early metal's d and 0.7 for a metal's p."}, "notes": ["Our DFT code projects the states on free atoms' orbitals, made orthogonal by Löwdin's method, and our own script averages over energy, so counts and shares are approximate.", "A shell's centre is the mean energy of the middle 80% of its filled states, over all its element's atoms, and its marks are the means around their 10% and 90% points. Its count includes its share of the bonds, so a formally empty shell has one too.", "Energies are from the Fermi level, and states are counted down to −17 eV. A shell may have gaps between its marks, so its centre is a mean and needn't be a level. Weight in a distant band can pull a mark far out, and the centre too.", "Densities of states are of both spins, and are converged to about 5%, except beside narrow peaks and in dips. Those at the Fermi level are averaged over about 0.1 eV, so beside a steep edge they take in its tail.", "The rest of the states lies in shells that aren't named, such as most elements' outer s, or in no orbital, as between the atoms. Most metals' empty p shells aren't projected on, so their neighbours' counts and shares take in part of that weight.", "The d shell of Sc is wide enough to take in part of the neighbours' states, so its weight in the filled states and at the Fermi level can be too high.", "These states are calculated without spin–orbit coupling, which would split Bi 6p."], "caution": "The crystal's structure or ground state is in some doubt; see the notes after the results.", "values": {"filled_shells": {"Sc 3d": {"electrons_per_atom": 1.8, "centre_eV": -1.83, "lower_mark_eV": -5.3, "upper_mark_eV": -0.4}, "Bi 6s": {"electrons_per_atom": 1.7, "centre_eV": -11.0, "lower_mark_eV": -11.4, "upper_mark_eV": -9.4}, "Bi 6p": {"electrons_per_atom": 3.9, "centre_eV": -2.48, "lower_mark_eV": -4.0, "upper_mark_eV": -1.3}}, "states_at_the_fermi_level_per_eV_per_atom": 0.48, "mean_states_per_eV_per_atom_in_ranges_from_the_fermi_level": {"−1.5 to 0 eV": 0.47, "−0.3 to 0 eV": 0.35, "0 to 0.3 eV": 0.62, "0 to 1.5 eV": 1.06}, "shares_at_the_fermi_level_percent": {"Sc 3d": 89, "Bi 6p": 5, "the rest": 5}, "states_at_the_fermi_level_per_eV_per_atom_of_its_element": {"Sc 3d": 0.78, "Bi 6s": 0.003, "Bi 6p": 0.059}}, "structure": {"cell": {"a": 11.248, "c": 4.193}, "sites": [["Sc", "2a", 0, 0, 0], ["Sc", "8h", 0.2994, 0.3902, 0], ["Bi", "8h", 0.0726, 0.2601, 0]], "relaxed_in": "r²SCAN+rVV10", "starting_structure": "a calculated one from the Alexandria database"}, "ground_state": {"method": "r²SCAN+rVV10", "program": "our DFT code", "energy_above_hull_meV_per_atom": 112, "magnetic_order": "ferromagnetic", "kind_of_order_is_decided_in_this_method": false}, "notes_on_the_results": {"notes": ["Within 1.5 eV of the Fermi level the density of states, per eV and atom and averaged over about 0.1 eV, is highest (1.42) at +0.85 eV. Within 1.5 eV of the Fermi level it is lowest (0.072) at −0.40 eV.", "The remaining notes are on the crystal's structure and ground state.", "The magnetic order is undecided, since the lowest states are too close to rank with confidence. DFT often gives a metal weak moments that the real one lacks, so this one's may not be real."]}, "run_times": {"this_property": ["Our DFT code, r²SCAN+rVV10 single point with density of states (9 atoms, 9×9×9 k-mesh, 17×17×17 k-mesh for the density of states, spin-polarised): 1.9 min on 16 vCPUs (AMD EPYC)."]}}